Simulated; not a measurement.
{"formula": "C3H12Ag2Br2N6S3", "space_group": "P2/c", "property": "spin–orbit splittings at the band edges", "method": {"name": "r²SCAN with spin–orbit coupling", "program": "dft", "known_error": "In our tests on 11 semiconductors with no atom heavier than tellurium, r²SCAN's split-off energies were typically 5% under the measured ones (in Carrier and Wei, arXiv:cond-mat/0403409), while its gaps are usually too narrow, and its spin splittings have had only one test against measurement (Sakano et al., arXiv:1205.3005)."}, "notes": ["The bands, and so the gap, were made self-consistent with spin–orbit coupling, with no atom moved.", "The crystal has an inversion, which with time reversal keeps every level twofold, so no band's spins are split.", "The remaining notes are on the crystal's structure and ground state.", "r²SCAN+rVV10 puts Cu's and Ag's filled d levels too high, so such a compound's gap is typically 0.6 to 1.1 eV too narrow, and can close."], "values": {"r²SCAN_gap_without_the_coupling_eV": 3.2, "r²SCAN_gap_with_the_coupling_eV": 3.18, "valence_top_at": "Γ", "conduction_bottom_at": "Γ", "valence_spin_splitting_meV": 0, "valence_spin_splitting_coefficient_α_eV_Å": 0, "conduction_spin_splitting_meV": 0, "conduction_spin_splitting_coefficient_α_eV_Å": 0}, "structure": {"cell": {"a": 4.157, "b": 8.192, "c": 20.437, "beta": 93.62}, "sites": [["Ag", "4g", 0.4697, 0.0483, 0.3222], ["C", "2e", 0, 0.3681, 0.25], ["C", "4g", 0.0808, 0.2389, 0.5946], ["N", "4g", -0.0079, 0.3829, 0.5693], ["N", "4g", 0.0282, 0.1051, 0.9361], ["N", "4g", 0.1776, 0.4483, 0.2952], ["H", "4g", 0.0297, 0.0066, 0.0821], ["H", "4g", 0.0858, 0.4875, 0.5885], ["H", "4g", 0.1607, 0.3886, 0.9713], ["H", "4g", 0.1804, 0.1139, 0.9768], ["H", "4g", 0.1893, 0.4282, 0.7948], ["H", "4g", 0.3034, 0.3877, 0.3319], ["S", "2e", 0, 0.1562, 0.25], ["S", "4g", 0.3185, 0.2311, 0.6663], ["Br", "4g", 0.4564, 0.2546, 0.074]], "relaxed_in": "r²SCAN+rVV10", "starting_structure": "a calculated one from the Materials Project"}, "ground_state": {"method": "r²SCAN+rVV10", "program": "dft", "energy_above_hull_meV_per_atom": 53, "magnetic_order": "none"}, "notes_on_the_results": {"notes": ["Without the coupling, neither edge is a threefold level that lies clear of the other bands, so no split-off energy is given."]}, "run_times": {"this_property": ["r²SCAN single point, 2 runs (56 atoms): 12 s (18 k-points) and 22 s (64 k-points) on 16 vCPUs (Intel Xeon).", "r²SCAN single point with band energies, 2 runs (56 atoms, 18 k-points): 16 s (bands at 15 k-points) and 23 s (bands at 66 k-points) on 16 vCPUs.", "r²SCAN+SOC single point with band energies (56 atoms, 18 k-points, with a search for the band edges over many further k-points): 23 s on 16 vCPUs (AMD EPYC).", "Together these used 26 vCPU-minutes."]}}